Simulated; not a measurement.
{"formula": "Na2DyBiS4", "space_group": "P2/m", "property": "relaxed structure and formation energy", "method": {"name": "r²SCAN", "program": "Our DFT code, and our DFT code for spin–orbit coupling", "known_error": "On compounds of trivalent lanthanides with 4f in the core in our tests, it missed measured volumes by 1.5% and five formation enthalpies by 0.1 eV per atom on average. Its competing phases and elements may have used any of our builds. Put on one zero, their energies agreed within 0.13 meV per atom in nine of ten, but about one magnetic run in fifty ended in another state."}, "notes": ["A learned potential took the relaxation's first steps, and DFT finished it. No distortion of lower symmetry was looked for, except any that an order of spins or orbitals brings, so the crystal may be unstable against one.", "The values with spin–orbit coupling rest on a further run, with no atom moved. All the others leave it out. In our tests on four compounds of Pb, formation energies lay 0.12 eV per atom below measured enthalpies on average without the coupling, and 0.03 below with it.", "The hull is built from a list of measured and predicted phases of these elements, in the same method. Most of those were relaxed by a learned potential and then loosely by DFT, which in a few left the potential's cell as it was.", "A label such as Na1 counts that element's sites, in the structure's order.", "Our list of phases has no other structure of this formula, so none was compared.", "Dy is calculated as trivalent, with its 4f electrons held in the core, so their moment and levels are left out. Its PAW file is pslibrary's, regenerated with an added f projector that was set by agreement with VASP.", "Without spin–orbit coupling, the gap in r²SCAN of a compound of Pb, Bi or Po can be far wider than the real one, as it is in PbTe and Bi₂Te₃.", "With spin–orbit coupling a gap in r²SCAN is usually too narrow, so it needn't be nearer the real one than the gap without."], "structure": {"cell": {"a": 6.977, "b": 4.005, "c": 7.05, "beta": 109.12}, "sites": [["Na", "1a", 0, 0, 0], ["Na", "1e", 0.5, 0.5, 0], ["Dy", "1f", 0, 0.5, 0.5], ["Bi", "1g", 0.5, 0, 0.5], ["S", "2m", 0.237, 0, 0.7296], ["S", "2n", 0.2473, 0.5, 0.2647]], "relaxed_in": "r²SCAN", "before_relaxation": {"source": "a calculated one from the Alexandria database", "space_group": "P2/m", "cell": {"a": 7.009, "b": 4.026, "c": 7.115, "beta": 109.03}, "sites": [["Na", "1a", 0, 0, 0], ["Na", "1e", 0.5, 0.5, 0], ["Dy", "1f", 0, 0.5, 0.5], ["Bi", "1g", 0.5, 0, 0.5], ["S", "2m", 0.236, 0, 0.7279], ["S", "2n", 0.2476, 0.5, 0.2661]]}}, "values": {"formation_energy_eV_per_atom": -1.51, "energy_above_hull_meV_per_atom": 1, "band_gap_eV": 2.42, "gap_is_direct": false, "least_direct_gap_eV": 2.57, "density_g_per_cm3": 4.87, "volume_Å3_per_atom": 23.26, "magnetic_order_without_4f_moments": "none", "formation_energy_with_spin_orbit_eV_per_atom": -1.464, "band_gap_with_spin_orbit_eV": 1.92, "least_direct_gap_with_spin_orbit_eV": 2.03, "dimensions_of_bonding": 3, "is_polar": false, "nearest_neighbours_Å": {"Dy–S": 2.76, "Bi–S": 2.82, "Na–S": 2.89}, "neighbours": {"Na1": "6 S (4 at 2.89 and 2 at 2.90 Å) [NaS₆ octahedron, angles 86 to 94°]", "Na2": "6 S (4 at 2.95 and 2 at 2.96 Å) [NaS₆ octahedron, angles 85 to 95°]", "Dy": "6 S at 2.76 Å [DyS₆ octahedron, angles 87 to 93°]", "Bi": "6 S at 2.82 Å [BiS₆ octahedron, angles 86 to 94°]", "S1": "2 Dy at 2.76 Å, 1 Bi at 2.82 Å and 3 Na (1 at 2.90 and 2 at 2.95 Å)", "S2": "1 Dy at 2.76 Å, 2 Bi at 2.82 Å and 3 Na (2 at 2.89 and 1 at 2.96 Å)"}, "lowest_mixture_of_other_formulas": [{"formula": "NaBiS2", "space_group": "R-3m", "share_of_atoms": 0.5, "formation_energy_eV_per_atom": -0.878, "structure_is_from": "the Materials Project"}, {"formula": "NaDyS2", "space_group": "R-3m", "share_of_atoms": 0.5, "formation_energy_eV_per_atom": -2.143, "structure_is_from": "the Materials Project"}], "energy_above_that_mixture_meV_per_atom": 1}, "notes_on_the_results": {"notes": ["Through its 6 S, Na1 shares edges with 6 Na, 4 Dy and 2 Bi, and corners with 6 Bi. Through its 6 S, Na2 shares edges with 6 Na, 2 Dy and 4 Bi, and corners with 6 Dy. Through its 6 S, Dy shares edges with 6 Na, 2 Dy and 4 Bi, and corners with 6 Na. Through its 6 S, Bi shares edges with 6 Na, 4 Dy and 2 Bi, and corners with 6 Na.", "The formation energy is relative to bcc Na, hcp Dy (with weak ferromagnetic 5d moments in r²SCAN; another order or stacking of that metal may lie slightly lower), rhombohedral Bi and orthorhombic S₈.", "Formation energies here have false steps from one lanthanide to the next. The energy above the hull mostly cancels these steps. These calculations overstate the lanthanides' contraction. In our r²SCAN tests against measured cells, insulators' volumes were typically 2% too large with Pr or Nd and 1 to 2% too small with Dy to Tm, against 0.5% too large with Y, La or Lu.", "No moments survive from a start with parallel spins.", "The band gap is indirect, from the zone-boundary point k = (0, 0.5, 0) to the zone-boundary point k = (0, 0, 0.5). The least direct gap lies at the zone-boundary point k = (0.5, 0, 0). Here k is in the reciprocal axes of the conventional cell.", "The earlier builds can't add it with PAW files that hold 4f electrons in the core. The two runs' gaps are 1.92 eV with the coupling and 2.42 eV without it, and the gap that is given adds that change to the ground state's own."]}, "run_times": {"relaxation_and_ground_state": ["The learned potential PET-OMat, first guess at the structure, which DFT may not use (8 atoms): 8 s on 4 vCPUs (AMD EPYC).", "Our DFT code, r²SCAN single point, 2 runs (8 atoms): 9 s (54 k-points, spin-polarised) and 12 s (224 k-points) on 4 vCPUs (Intel Xeon).", "Our DFT code, r²SCAN relaxation (8 atoms, 54 k-points, 6 steps): 13 s on 4 vCPUs (AMD EPYC).", "Our DFT code, r²SCAN single point with band energies, 2 runs (8 atoms, 54 k-points): 7 s (bands at 115 k-points) and 8 s (bands at 27 k-points) on 4 vCPUs.", "Our DFT code, r²SCAN single point with band energies (8 atoms, 32 k-points, bands at 13 k-points): 23 s on 4 vCPUs (Intel Xeon).", "Our DFT code, r²SCAN+SOC single point with band energies (8 atoms, 32 k-points, bands at 13 k-points, with a search for the band edges over many further k-points): 2.3 min on 4 vCPUs (Intel Xeon).", "Together these used 15 vCPU-minutes."]}}